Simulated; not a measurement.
{"title": "HF replacing CH₃ on (*O)₂Si(CH₃)₂, with H₂O as the proton's relay, on amorphous SiO₂ with 4.1 Si–CH₃ per nm², at site 2", "sort": "exchange of an end group", "process": "chemical etching, by neutral molecules or atoms in a vacuum, with no ions, light or solvent", "equation": "(*O)₂Si(CH₃)₂ + HF(g) + H₂O(g) → (*O)₂SiF(CH₃) + CH₄(g) + H₂O(g)", "notation": "A star marks an atom that is bound to the rest of the solid, a dot a dangling bond, and (g) one molecule or atom in the gas.", "surface": "amorphous SiO₂ with 4.1 Si–CH₃ per nm². The values are those of this slab's site 2 alone, and a glass's other sites can differ widely, even with the same formula.", "molecules": ["HF, hydrogen fluoride", "H₂O, water"], "series": [{"series": "A molecule breaks one of a surface atom's bonds (the etchant: HF; the surface: amorphous SiO₂ with 4.1 Si–CH₃ per nm²; the site: 2; the bond: to CH₃; the atom's end groups: (CH₃)₂; the atom's bonds to the solid: 2)", "what_changes": "the proton's relay", "here": "H₂O"}], "method": {"slab": "The slab was cut from a glass that the learned potential PET-MAD-S 1.6 quenched from the melt, and that r²SCAN+rVV10 relaxed to zero stress. Its lower part is held, and the cut bonds there are capped with H or OH. That potential chose which silanols to condense, and annealed the top, and r²SCAN+rVV10 then chose among several forms. CH₃ took the place of every silanol's OH, and one Si bears two. For this record DFT relaxed all but the 34 held atoms of the slab's 113 (Si₂₉C₆H₂₄O₅₄), in a periodic cell of 12.05 by 12.04 Å at 91° (1.45 nm²) that is 27.5 Å high. The cell's sides and the held atoms' places were set beforehand, with our DFT code, another plane-wave PAW code.", "dft": "Plane-wave PAW DFT in VASP 6.6.1, with a cutoff of 500 eV, the Γ point alone, Gaussian smearing of 0.01 eV and a dipole correction. Each gas is one molecule in a box, at the same cutoff. The PAW datasets are VASP's C_GW_new, F_GW_new, H_GW, O_GW_new and Si, whose projectors are applied in real space on slabs. Structures were converged on r²SCAN+rVV10's own forces, to 0.03 eV/Å unless a doubt says otherwise, by our optimiser, in which a learned potential only chooses the next point. Each energy is then a single point from a fresh start, with its total moment held at a whole number. Where a closed shell on a slab had orbitals that polarise easily, or a narrow gap, a start with opposed moments was tried too, and a triplet if that won, if the gap was narrow or, in r²SCAN+rVV10, if one atom had filled and empty levels close together. A molecule with a small gap was tried at other total moments. Other methods began from r²SCAN+rVV10's moments, and on a slab kept an open shell's total. The lowest state is given, and that search can miss a lower one. The values in HSE06-D3(BJ), rev-vdW-DF2 and RPBE are such single points on r²SCAN+rVV10's structures, and not those methods' own minima or saddles. RPBE has no dispersion term, so can put a state that dispersion binds, as it does a large adsorbed molecule, far too high. Short launches in RPBE start each run, seed its spins, and print the charges of r²SCAN+rVV10's orbitals, which they then hold still. Their energies and forces, of which VASP can warn, aren't used. HSE06's exact exchange is on VASP's coarser grid (PRECFOCK = Fast), which by an estimate puts about 1% of such cases off by 0.02 to 0.05 eV, or over 10% of a small value.", "search": "Paths were searched with the potential PET-MAD (PET-MAD-S 1.6, learned from r²SCAN without spin), with D3(BJ) added. From 2 choices of reacting atoms it relaxed 179 poses with the bonds half made, tried to climb from 26 of them to saddles, and drove the bonds from 16 other starts, and found 42 paths, repeats included. 5 of the lowest paths were then tried in DFT. The record gives one that runs downhill from the gas if there is one, and otherwise the lowest, preferring those without side reactions. Each saddle has a negative curvature in DFT, and was followed down on both sides. A lower path, or another reaction altogether, may exist. Any barrier between the gas and the path's start wasn't searched for in DFT. Beside those counts, a second search from 34 new starts, with another learned potential, offered DFT two further paths. The lowest product was also sought by a second search, from new starts. Adsorbed forms were then sought again, by 236 relaxations on PET-MAD, this time also keeping those in which a proton passes to a base. DFT relaxed none of the new forms. DFT also relaxed an adsorbed form that an earlier search had met on this surface, for this step or another. That gave the adsorbed complex.", "clusters": "A value “on a cluster” is the slab's in HSE06-D3(BJ), plus the named method's less HSE06-D3(BJ)'s on C2H11FO3Si, which is cut from each structure around the reacting atoms, with H on its 2 cut bonds. A gas is its own cluster. Those runs are PySCF's, all-electron and scalar-relativistic (X2C), with density fitting and no counterpoise correction. The functionals are in x2c-TZVPPall with added diffuse functions, and the VV10 and rVV10 terms are evaluated on densities that were converged without them. CCSD(T) is on restricted Hartree–Fock orbitals in x2c-TZVPPall, with a frozen core, and without the empty natural orbitals that MP2 and HSE06 hardly fill. MP2 adds those orbitals and the step to x2c-QZVPPall with diffuse functions, without extrapolating. Whatever the cluster leaves out, such as most of a molecule's binding by dispersion, stays the hybrid's. As a test of the cut, the change from r²SCAN+rVV10 to HSE06-D3(BJ) in the barrier differs by 0.00 eV between cluster and slab, or 0% of that value. In six steps of deposition, ωB97M-V's values on a cluster lay a mean 0.07 eV (6%) from its values on the whole slab in our DFT code, mostly binding more, and 0.19 eV (25%) for one adsorption.", "zero_point_terms": "They are harmonic, from the vibrations of 16 atoms at and around the reacting bonds, with all the others held. DFT's are from central differences of 0.03 Å, which soften the turning of an X–H, so that a free H₂'s or HF's reads up to about 200i cm⁻¹. "}, "known_errors": ["Where 17 saddles from the same search were set against experiments, mostly for small molecules on silicon and metals, r²SCAN+rVV10's energy from the gas was off by 0.38 eV on average (70% of their mean size), and too low in 16. Against seven measured activation energies of eliminations from silanes, halodisilanes and germanes in the gas, r²SCAN+rVV10 with zero-point terms was off by 0.18 eV on average (8%), and missed our mark on the changes between like reactions (0.28 eV off, or about 100% of their mean size). On those molecules ωB97M-V (7%) and CCSD(T) (5%) met our marks. The highest step of one atom's removal didn't predict the measured activation energies of eight whole etches of Si and SiO₂, and missed our mark. Three of those, all by halogens or their atoms, had a stage for which no path to a stable product was found, and the other five were off by 0.8 eV on average (about 80%). These checks, and any counts of repeated searches, are from calculations in our DFT code, another code. The quickest 26 of 28 steps that were searched afresh in both codes had the same sort of outcome, though in one a search found only a part of the path. Their r²SCAN+rVV10 barriers and other energies differed by a mean 0.018 eV (under 2%), and by at most 0.05 eV but for two reaction energies (0.13 and 0.28 eV), whose searches probably found different products. The other 2 weren't compared.", "In a random 44 steps with a whole barrier, a harder search from another seed moved that by a mean 0.04 eV (3%), and lowered no highest saddle by over 0.05 eV, but in two it found only a barrier 0.3 or 0.5 eV (5 or 48%) higher. Of eight with a partial or stray path, it lowered one by 1.05 eV (75% of those barriers' mean). Of 11 with no barrier, it gave a saddle in one. ", "Energies are electronic ones, extrapolated to no smearing, with no zero-point, thermal or entropy terms and no spin–orbit coupling. They hold for this slab and coverage, and the slab's size wasn't varied for this case.", "A lower adsorbed form may still lie nearby. "], "doubts": ["This is one patch of 1.5 nm² of one glass, whose sites differ from each other and from other patches'. It has strained small rings, and hollows about 5 Å deep. Its CH₃ are crowded, so taking one off can also release strain."], "reacting_bonds": {"mechanism_searched": "The reacting Si atom gains F, and the C atom from which it parts gains H. The proton goes by way of H₂O, which takes it and gives up one of its own.", "site_and_mechanism": "by a relay", "bonds_to_form": ["Si72–F114", "O116–H115", "C110–H117"], "bonds_to_break": ["F114–H115", "O116–H117", "Si72–C110"]}, "outcome": "One saddle was found on the path.", "values": [{"quantity": "barrier", "definition": "The energy of the saddle less that of the adsorbed complex. The path itself starts 0.17 eV above the latter, and no barrier between those two was calculated.", "eV": {"r²SCAN+rVV10": 2.06, "CCSD(T) on a cluster": 2.48, "HSE06-D3(BJ)": 2.31, "rev-vdW-DF2": 2.1, "RPBE": 2.44, "ωB97M-V on a cluster": 2.32}, "agreement": "The slab's 3 methods with dispersion span 0.25 eV, or 12% of r²SCAN+rVV10's value.", "zero_point_term_to_add_eV": {"r²SCAN+rVV10": -0.04}}, {"quantity": "saddle's energy from the gas", "definition": "The energy of the saddle less that of the reactants apart. It's negative where the saddle lies below the gas's level.", "eV": {"r²SCAN+rVV10": 0.92, "CCSD(T) on a cluster": 1.49, "HSE06-D3(BJ)": 1.25, "rev-vdW-DF2": 1.03, "RPBE": 2.02, "ωB97M-V on a cluster": 1.28}, "agreement": "The slab's 3 methods with dispersion agree on the sign, and span 0.33 eV, or 36% of r²SCAN+rVV10's value. RPBE, without dispersion, has the same sign as r²SCAN+rVV10.", "zero_point_term_to_add_eV": {"r²SCAN+rVV10": 0.12}}, {"quantity": "reverse barrier", "definition": "The energy of the saddle less that of the path's end.", "eV": {"r²SCAN+rVV10": 3.06, "CCSD(T) on a cluster": 3.56, "HSE06-D3(BJ)": 3.24, "rev-vdW-DF2": 3.0, "RPBE": 3.53, "ωB97M-V on a cluster": 3.34}, "agreement": "The slab's 3 methods with dispersion span 0.24 eV, or 8% of r²SCAN+rVV10's value.", "zero_point_term_to_add_eV": {"r²SCAN+rVV10": -0.01}}, {"quantity": "adsorption energy", "definition": "The energy of the adsorbed complex less that of the reactants apart. It's negative where the gas binds, before it reacts. Only places near the reacting sites were searched.", "eV": {"r²SCAN+rVV10": -1.13, "CCSD(T) on a cluster": -0.99, "HSE06-D3(BJ)": -1.06, "rev-vdW-DF2": -1.07, "RPBE": -0.41, "ωB97M-V on a cluster": -1.03}, "agreement": "The slab's 3 methods with dispersion agree on the sign, and span 0.07 eV, or 6% of r²SCAN+rVV10's value. RPBE, without dispersion, has the same sign as r²SCAN+rVV10.", "zero_point_term_to_add_eV": {"r²SCAN+rVV10": 0.16}}, {"quantity": "reaction energy", "definition": "The energy of the products apart less that of the reactants apart. It's negative where the step releases energy. The surface after was relaxed from this path's end, and may not be in its lowest form.", "eV": {"r²SCAN+rVV10": -1.66, "CCSD(T) on a cluster": -1.61, "HSE06-D3(BJ)": -1.5, "rev-vdW-DF2": -1.52, "RPBE": -1.68, "ωB97M-V on a cluster": -1.58}, "agreement": "The slab's 3 methods with dispersion agree on the sign, and span 0.16 eV, or 10% of r²SCAN+rVV10's value. RPBE, without dispersion, has the same sign as r²SCAN+rVV10.", "zero_point_term_to_add_eV": {"r²SCAN+rVV10": 0.04}}, {"quantity": "reaction energy to the lowest product found", "definition": "The same equation's energy, to the lowest product of a separate search over sites and conformers, which a learned potential proposed and DFT relaxed. No path to that product was calculated. This case's series take this value. Its route or site: by a relay. In it Si72 is bonded to F114, O60, O70 and C110; F114 is bonded to Si72.", "eV": {"r²SCAN+rVV10": -2.34, "HSE06-D3(BJ)": -2.17, "rev-vdW-DF2": -2.22, "RPBE": -2.58}, "agreement": "The slab's 3 methods with dispersion agree on the sign, and span 0.17 eV, or 7% of r²SCAN+rVV10's value. RPBE, without dispersion, has the same sign as r²SCAN+rVV10."}, {"quantity": "reaction energy before anything leaves", "definition": "The energy of the path's end less that of the reactants apart.", "eV": {"r²SCAN+rVV10": -2.14, "CCSD(T) on a cluster": -2.07, "HSE06-D3(BJ)": -1.99, "rev-vdW-DF2": -1.97, "RPBE": -1.5, "ωB97M-V on a cluster": -2.06}, "agreement": "The slab's 3 methods with dispersion agree on the sign, and span 0.17 eV, or 8% of r²SCAN+rVV10's value. RPBE, without dispersion, has the same sign as r²SCAN+rVV10.", "zero_point_term_to_add_eV": {"r²SCAN+rVV10": 0.13}}, {"quantity": "desorption energy of what leaves", "definition": "The energy of the products apart less that of the path's end. It includes the surface's relaxation afterwards, and no barrier to it was searched for. In r²SCAN+rVV10 its surface after the step lies 0.69 eV above the lowest product found, so a better way to the gas may need up to that much less.", "eV": {"r²SCAN+rVV10": 0.48, "CCSD(T) on a cluster": 0.46, "HSE06-D3(BJ)": 0.49, "rev-vdW-DF2": 0.45, "RPBE": -0.17, "ωB97M-V on a cluster": 0.48}, "agreement": "The slab's 3 methods with dispersion agree on the sign, and span 0.04 eV, or 8% of r²SCAN+rVV10's value. RPBE, without dispersion, has the opposite sign to r²SCAN+rVV10.", "zero_point_term_to_add_eV": {"r²SCAN+rVV10": -0.09}}], "rate_constants": {"about": "log₁₀ of rates in s⁻¹ over one saddle at one site, by harmonic transition-state theory. Each takes its method's energies, and r²SCAN+rVV10's quantum vibrations of the atoms that the zero-point terms cover, with those under 50 cm⁻¹ raised to that. The spread is that of the methods with dispersion. It isn't the whole error, since tunnelling, other paths, anharmonic motion and the other atoms' entropy are left out. None is given where a barrier is too low for the theory, or from a molecule that the method binds by under 3kT. They haven't been checked against measurements, and aren't rates of growth or etching.", "tables": [{"of": "From the adsorbed complex over the saddle. The molecule can desorb instead, so this doesn't rank gases by how readily they react.", "rates": [{"celsius": 25, "log10_per_second": {"r²SCAN+rVV10": -23.1, "CCSD(T) on a cluster": -30.2, "HSE06-D3(BJ)": -27.4, "rev-vdW-DF2": -23.9, "RPBE": -29.6, "ωB97M-V on a cluster": -27.5}, "spread_in_decades": 7.1}, {"celsius": 250, "log10_per_second": {"r²SCAN+rVV10": -8.8, "CCSD(T) on a cluster": -12.9, "HSE06-D3(BJ)": -11.3, "rev-vdW-DF2": -9.3, "RPBE": -12.5, "ωB97M-V on a cluster": -11.3}, "spread_in_decades": 4.1}, {"celsius": 600, "log10_per_second": {"r²SCAN+rVV10": -1.2, "CCSD(T) on a cluster": -3.7, "HSE06-D3(BJ)": -2.7, "rev-vdW-DF2": -1.5, "RPBE": -3.4, "ωB97M-V on a cluster": -2.7}, "spread_in_decades": 2.5}]}, {"of": "Backwards from the path's end over the saddle. The molecule can desorb instead, so this doesn't rank gases by how readily they react.", "rates": [{"celsius": 25, "log10_per_second": {"r²SCAN+rVV10": -42.3, "CCSD(T) on a cluster": -50.7, "HSE06-D3(BJ)": -45.3, "rev-vdW-DF2": -41.2, "RPBE": null, "ωB97M-V on a cluster": -46.9}, "spread_in_decades": 9.5}, {"celsius": 250, "log10_per_second": {"r²SCAN+rVV10": -20.9, "CCSD(T) on a cluster": -25.7, "HSE06-D3(BJ)": -22.6, "rev-vdW-DF2": -20.3, "RPBE": null, "ωB97M-V on a cluster": -23.5}, "spread_in_decades": 5.4}, {"celsius": 600, "log10_per_second": {"r²SCAN+rVV10": -9.6, "CCSD(T) on a cluster": -12.4, "HSE06-D3(BJ)": -10.6, "rev-vdW-DF2": -9.2, "RPBE": null, "ωB97M-V on a cluster": -11.1}, "spread_in_decades": 3.2}]}]}, "states": {"about": "All of these are r²SCAN+rVV10's, unless a key names another method. An atom's number is its place in the cell, and a bonded neighbour is any atom within about 1.3 times the sum of the covalent radii, which at a saddle can be a mere contact. Energies count from the surface before the step, with any arriving gas far away. An imaginary wavenumber is from DFT's curvature along a direction that the optimiser's model gave, so its size is roughly a lower limit. Stiff vibrations are the harmonic ones above 1300 cm⁻¹, of the atoms around the reacting bonds alone. A slab's gap and edges are those of the whole thin slab at its k-points, surface states and underside included, so they aren't the material's own. Where a molecule has no bound empty level, its LUMO is a state of its box. The dipole is the whole cell's, and is positive where its positive end is on top. Bader's charges are from VASP's smooth valence density, in basins that critic2 found, and in tests lay up to 0.23 e from those of our DFT code (about 6% of Si's, and 10% of H's). ", "in_order": [{"state": "the surface before the step", "is": "a minimum", "lengths_Å": {"Si72–C110": 1.85}, "bonded_neighbours_Å": {"Si72": "O60 1.64, O70 1.65, C98 1.84, C110 1.85", "C110": "H111 1.09, H112 1.09, H113 1.09, Si72 1.85"}, "bader_charges_e": {"Si72": 3.02, "C110": -0.78}, "gap_eV": {"r²SCAN+rVV10": 6.14, "HSE06-D3(BJ)": 6.96}, "band_edges_from_the_vacuum_eV": {"r²SCAN+rVV10": {"highest_filled": -7.25, "lowest_empty": -1.11}, "HSE06-D3(BJ)": {"highest_filled": -7.94, "lowest_empty": -0.98}}, "dipole_e_Å": 0.11}, {"state": "the first arriving gas", "is": "a molecule of HF", "lengths_Å": {"F114–H115": 0.92}, "stiff_vibrations_per_cm": [4055], "bonded_neighbours_Å": {"F114": "H115 0.92", "H115": "F114 0.92"}, "bader_charges_e": {"F114": -0.77, "H115": 0.77}, "homo_lumo_gap_eV": {"r²SCAN+rVV10": 9.72, "HSE06-D3(BJ)": 10.73}}, {"state": "the second arriving gas", "is": "a molecule of H₂O", "lengths_Å": {"O116–H117": 0.96}, "stiff_vibrations_per_cm": [1629, 3778, 3882], "bonded_neighbours_Å": {"O116": "H117 0.96, H118 0.96", "H117": "O116 0.96"}, "bader_charges_e": {"O116": -1.25, "H117": 0.62}, "homo_lumo_gap_eV": {"r²SCAN+rVV10": 7.19, "HSE06-D3(BJ)": 7.95}}, {"state": "the adsorbed complex", "is": "a minimum off the path, the lowest that was found with the gas whole, which may lie at another site", "energy_eV": -1.13, "lengths_Å": {"O116–H115": 1.59, "F114–H115": 0.96, "O116–H117": 0.97, "H118–O38": 2.06, "H117–O63": 2.06}, "bonded_neighbours_Å": {"O38": "Si34 1.64, Si45 1.65", "O63": "Si48 1.63, Si74 1.68", "F114": "H115 0.96", "H115": "F114 0.96", "O116": "H117 0.97, H118 0.97", "H117": "O116 0.97", "H118": "O116 0.97"}, "bader_charges_e": {"O38": -1.62, "O63": -1.63, "F114": -0.83, "H115": 0.79, "O116": -1.31, "H117": 0.66, "H118": 0.66, "sum over the atoms from the gas": -0.03}, "gap_eV": {"r²SCAN+rVV10": 5.96, "HSE06-D3(BJ)": 6.85}, "dipole_e_Å": -0.22}, {"state": "the path's start", "is": "a minimum", "energy_eV": -0.97, "lengths_Å": {"Si72–F114": 3.53, "O116–H115": 1.57, "C110–H117": 3.38, "F114–H115": 0.97, "O116–H117": 0.96, "Si72–C110": 1.85}}, {"state": "the saddle", "is": "a saddle", "energy_eV": 0.92, "lengths_Å": {"Si72–F114": 1.84, "O116–H115": 1.0, "C110–H117": 1.4, "F114–H115": 1.58, "O116–H117": 1.25, "Si72–C110": 2.04}, "angles_deg": {"H115–F114–Si72": 101, "C110–Si72–F114": 82, "F114–H115–O116": 138, "H117–O116–H115": 89, "O116–H117–C110": 165, "Si72–C110–H117": 75}, "imaginary_wavenumber_per_cm": 946, "bonded_neighbours_Å": {"Si72": "O70 1.67, O60 1.72, F114 1.84, C98 1.85, C110 2.04", "C110": "H113 1.09, H112 1.10, H111 1.10, H117 1.40, Si72 2.04", "F114": "Si72 1.84", "H115": "O116 1.00", "O116": "H118 0.97, H115 1.00, H117 1.25", "H117": "O116 1.25, C110 1.40"}, "bader_charges_e": {"Si72": 3.06, "C110": -0.76, "F114": -0.86, "H115": 0.69, "O116": -1.26, "H117": 0.49}, "gap_eV": {"r²SCAN+rVV10": 6.1, "HSE06-D3(BJ)": 6.94}, "dipole_e_Å": 0.16}, {"state": "the path's end", "is": "a minimum", "energy_eV": -2.14, "lengths_Å": {"Si72–F114": 1.59, "O116–H115": 0.96, "C110–H117": 1.09, "F114–H115": 2.73, "O116–H117": 6.52, "Si72–C110": 4.25}, "bonded_neighbours_Å": {"Si72": "F114 1.59, O60 1.61, O70 1.63, C98 1.82", "C110": "H111 1.09, H117 1.09, H112 1.09, H113 1.09", "F114": "Si72 1.59", "H115": "O116 0.96", "O116": "H115 0.96, H118 0.97", "H117": "C110 1.09"}, "bader_charges_e": {"Si72": 3.14, "C110": 0.0, "F114": -0.85, "H115": 0.65, "O116": -1.32, "H117": 0.03}, "gap_eV": {"r²SCAN+rVV10": 5.7, "HSE06-D3(BJ)": 6.91}, "dipole_e_Å": -0.31}, {"state": "the surface after the step", "is": "a minimum", "lengths_Å": {"Si72–F114": 1.59}, "stiff_vibrations_per_cm": [1436, 1484, 3075, 3147, 3270], "bonded_neighbours_Å": {"Si72": "F114 1.59, O60 1.62, O70 1.63, C98 1.83", "F114": "Si72 1.59"}, "bader_charges_e": {"Si72": 3.15, "F114": -0.85}, "gap_eV": {"r²SCAN+rVV10": 6.48, "HSE06-D3(BJ)": 7.46}, "band_edges_from_the_vacuum_eV": {"r²SCAN+rVV10": {"highest_filled": -7.76, "lowest_empty": -1.28}, "HSE06-D3(BJ)": {"highest_filled": -8.58, "lowest_empty": -1.13}}, "dipole_e_Å": -0.04}, {"state": "the first leaving gas", "is": "a molecule of CH₄", "lengths_Å": {"C110–H117": 1.09}, "bonded_neighbours_Å": {"C110": "H112 1.09, H111 1.09, H117 1.09, H113 1.09", "H117": "C110 1.09"}, "bader_charges_e": {"C110": 0.07, "H117": -0.01}, "homo_lumo_gap_eV": {"r²SCAN+rVV10": 9.68, "HSE06-D3(BJ)": 10.15}}, {"state": "the second leaving gas", "is": "a molecule of H₂O", "lengths_Å": {"O116–H115": 0.96}, "stiff_vibrations_per_cm": [1630, 3777, 3881], "bonded_neighbours_Å": {"H115": "O116 0.96", "O116": "H115 0.96, H118 0.96"}, "bader_charges_e": {"H115": 0.62, "O116": -1.23}, "homo_lumo_gap_eV": {"r²SCAN+rVV10": 7.2, "HSE06-D3(BJ)": 7.96}}]}, "structures": {"about": "Positions in Å of the reacting groups and the atoms that hold them, with the vacuum along +z. The minima and saddles are r²SCAN+rVV10's. The slab is periodic in its plane, so two bonded atoms may be printed a cell apart.", "the path's start": "O60 8.10 5.98 13.04; O70 9.72 6.94 15.01; Si72 8.56 5.80 14.61; C98 9.50 4.23 14.76; C110 7.05 6.07 15.63; H111 6.26 5.41 15.26; H112 7.21 5.86 16.69; H113 6.68 7.09 15.51; F114 9.21 5.46 18.06; H115 9.19 6.42 17.95; O116 9.18 7.94 17.56; H117 8.34 8.38 17.72; H118 9.28 7.90 16.59", "the saddle": "O60 8.08 6.03 13.17; O70 9.69 7.07 14.93; Si72 8.57 5.83 14.81; C98 9.47 4.24 14.57; C110 6.61 6.17 15.28; H111 6.56 5.13 14.91; H112 6.12 6.06 16.25; H113 6.02 6.74 14.58; F114 8.70 5.58 16.62; H115 8.40 7.04 17.16; O116 7.83 7.83 16.90; H117 7.32 7.13 16.00; H118 8.43 8.43 16.44", "the path's end": "O60 8.06 6.02 13.09; O70 9.78 6.99 14.97; Si72 8.66 5.86 14.58; C98 9.46 4.24 14.78; C110 4.59 4.73 14.11; H111 5.50 4.78 14.70; H112 4.07 3.79 14.31; H113 4.85 4.77 13.05; F114 7.47 6.11 15.60; H115 8.10 7.77 17.67; O116 8.96 8.19 17.59; H117 3.95 5.57 14.36; H118 9.18 8.08 16.66"}, "run_times": ["search for the step's paths with the learned potential PET-MAD and D3(BJ) (118 atoms): 4,298 s on 16 vCPUs (AMD EPYC).", "starts for a second search with the learned potential PET-MAD and D3(BJ) (118 atoms): 545 s on 8 vCPUs (AMD EPYC).", "searches for saddles and their ends with a learned potential, and not DFT (118 atoms): 43 s on one shared H100.", "single points on a second search's paths with the learned potential PET-MAD and D3(BJ) (118 atoms): 152 s on 4 vCPUs (AMD EPYC).", "search for the lowest product with the learned potential PET-MAD and D3(BJ), 2 runs (115 to 118 atoms): 404 to 578 s each on 16 vCPUs (AMD EPYC).", "first guesses at the step's saddles with the learned potential PET-MAD and D3(BJ) (115 atoms): 445 s on 16 vCPUs (AMD EPYC).", "relaxations with a learned potential, and not DFT (110 atoms): 26 s on one shared H100.", "checks of the proposed structures with the learned potential PET-MAD and D3(BJ) (115 atoms): 46 s on 8 vCPUs (AMD EPYC).", "search for adsorbed complexes with the learned potential PET-MAD and D3(BJ), 2 runs (118 atoms): 739 to 847 s each on 16 vCPUs (AMD EPYC).", "single points of a molecule or a capped cluster in HSE06-D3(BJ), ωB97M-V, r²SCAN+rVV10, in a triple-zeta basis, in PySCF, 9 runs (2 to 18 atoms): 10 to 156 s each on 8 vCPUs (AMD EPYC, Intel Xeon).", "CCSD(T) of a molecule or a capped cluster in a triple-zeta basis, with MP2 in a quadruple-zeta one, in PySCF, 6 runs (2 to 13 atoms): 6 to 74 s each on 8 vCPUs (AMD EPYC, Intel Xeon).", "CCSD(T) of a molecule or a capped cluster in a triple-zeta basis, with MP2 in a quadruple-zeta one, in PySCF, 3 runs (18 atoms): 242 to 358 s each on 16 vCPUs (AMD EPYC)."]}